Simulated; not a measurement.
{"step": "Al(CH3CH(CH2)CH3)(iPr-amd)* → Al(CH3CH(CH2)CH3)* + iPr-amd*", "abbreviations": {"CH3CH(CH2)CH3": "isobutyl, C4H9", "iPr-amd": "N,N'-diisopropylacetamidinate, C8H17N2"}, "face": "θ-CuAl₂(101)", "about": "Part of a network of reactions for the thermal atomic layer deposition of CuAl2 on itself. The slab was cut from the crystal at rev-vdW-DF2's lattice (a = 6.044, c = 4.870 Å), and is 6.3 Å thick, with its lowest 42% of atoms held and Al and Cu outermost. In rev-vdW-DF2 its surface energy is 20% above that of the lowest face that was tried, (001), at chemical potentials midway between those of the film's equilibria with its two neighbouring solids. In rev-vdW-DF2's tests of this slab with Cl, CO and an adatom, a finer k-mesh than the energies' moved an energy of adsorption by up to 0.03 eV (2.5%), a wider cell (where the site was the same) by 0.01 eV (1.1%), and more held layers by 0.11 eV (10.4%), where the percentages are of those energies' mean size. By rev-vdW-DF2's static energies this ending would take up more Al even at the film's Al-poor limit, so a lone fragment here binds to a face that would probably be partly covered. The film is taken to be this form of the crystal, though it may grow in another, or be amorphous.", "method": "Plane-wave PAW DFT in our DFT code. rev-vdW-DF2 made the structures and vibrations, from starts that learned potentials proposed, and r²SCAN+rVV10, optB88-vdW and RPBE are single points on those structures. optB88-vdW is close kin to rev-vdW-DF2, so their agreement shows little, and RPBE has no dispersion, so it binds large fragments too weakly. A star marks what is adsorbed. Each fragment is alone in its cell on a clean face, where a film that grows is crowded and rough. Energies are electronic, with no zero-point energy unless they say so. The slab is Al64Cu32, with its lowest 40 atoms held, in a cell of 1.88 nm² by 25 Å, with a dipole correction. Its k-mesh is 2×2 shifted for structures and 2×2 shifted for energies, which are extrapolated from a Gaussian smearing of 0.2 eV. Each energy had a search for lower electronic states. rev-vdW-DF2's also tested for a magnet, and the other methods have spin only where it found one. Wavenumbers are with the slab held still, so by the reduced mass the stretch of a bond to one of its atoms is too low, by up to about half where that atom is much the lighter. Reactants and products are each at their lowest found, and apart, from runs that aren't among those timed here. Atoms count as bonded within 1.22 times the sum of their covalent radii plus 0.1 Å, and hollows of different stacking aren't told apart.", "search": "The learned potential PET-MAD began 32 scans, and refined the lowest, which it also tried at 24 other places. Another learned potential climbed from 32 copies of the lowest tops. DFT tried 3 of the lowest paths, and a lower one may exist. Moves between sites and conformers are taken to be faster than the step. One calculator jumped between all these structures, which is the likely cause of any warning on its trajectory's energy.", "known_errors": ["Against 15 barriers of small molecules on Ru, Rh, Ir and NiAl, derived from measurements (three are those of functionals that match molecular beams, one of them RPBE), the mean absolute error was 0.41 eV (46% of the mean size) in rev-vdW-DF2, 0.50 (55%) in r²SCAN+rVV10, 0.35 (39%) in optB88-vdW and 0.16 (18%) in RPBE. On average rev-vdW-DF2 put the 7 from the gas 0.56 eV (77%) too low, the 5 splittings on the surface 0.29 eV (31%) too low and the 3 recombinations 0.28 eV (22%) too high. In rev-vdW-DF2, 29 differences between them of over 0.2 eV (0.87 on average) were 58% off, and 86% had the right sign. So rev-vdW-DF2 missed our pass mark (0.2 eV and 25%, with differences under 50% off and 85% right in sign). RPBE met it. Trends between faces are barely tested. No measured case had a halogen, a precursor or a large ligand, or was on Mo or a silicide.", "In all 26 whole reactions that were checked against tabulated enthalpies (of metal halides, carbonyls and RuO₄), all four methods put the way from the gaseous precursor to the film too far uphill, by a mean 1.6 to 1.9 eV a molecule (47% to 57% of the mean size). Their spread doesn't show this error, and how it's shared among the steps is unknown.", "A random 162 steps were searched again on PET-MAD alone, about three times as hard and from another seed. In rev-vdW-DF2 its top was over 0.1 eV lower (about 14% of a typical barrier) in 24, and that much higher in 11. Only 10 of the lower ones were converged saddles that lead to the products, and those were at most 0.5 eV lower.", "As a test of the program alone, VASP made r²SCAN+rVV10 single points on the same structures for 1099 steps of smaller fragments without spin. Its barriers differed from our DFT code's by a mean 0.004 eV (0.6% of their mean size), and by at most 0.03."], "outcome": "The top is a saddle that was converged on DFT's forces, with a negative curvature along its mode. DFT relaxations from its two sides gave the structures before and after it. Those could stop at 0.05 eV/Å, so either may be a shelf and no true minimum.", "top_above_the_reactants_eV": {"r²SCAN+rVV10": 1.3, "optB88-vdW": 1.13, "RPBE": 1.08}, "reaction_energy_eV": {"rev-vdW-DF2": 0.41, "r²SCAN+rVV10": 0.43, "optB88-vdW": 0.53, "RPBE": 0.2, "range": "0.33 eV, 84% of their mean size (0.12 eV without RPBE)", "signs": "agree"}, "rates": {"about": "By transition-state theory, at kT/h over the highest in free energy of the top and the two sides, with no tunnelling, diffusion or count of equivalent paths. Where two fragments meet, a constant is per site, and is to be multiplied by both coverages. The adsorbate's atoms vibrate harmonically on a rigid slab, with imaginary modes and those under 50 cm⁻¹ raised to that, which understates the entropy of what is loosely bound.", "°C": [200, 300, 400], "forward": {"rev-vdW-DF2_zero_point_change_to_the_top_eV": -0.02, "rev-vdW-DF2_prefactor_over_the_top_at_300_°C_per_s": "6.2e+12", "log10_rate_constant_per_s": {"rev-vdW-DF2": [0.6, 2.8, 4.3], "r²SCAN+rVV10": [-0.9, 1.5, 3.2], "optB88-vdW": [0.8, 3.0, 4.5], "RPBE": [1.4, 3.4, 4.8], "range": [2.3, 1.9, 1.6], "range_without_RPBE": [1.7, 1.5, 1.3]}}, "backward": {"rev-vdW-DF2_zero_point_change_to_the_top_eV": 0.01, "rev-vdW-DF2_prefactor_over_the_top_at_300_°C_per_s": "5.8e+11", "log10_rate_constant_per_s": {"rev-vdW-DF2": [3.8, 5.2, 6.1], "r²SCAN+rVV10": [2.4, 4.0, 5.2], "optB88-vdW": [5.3, 6.4, 7.2], "RPBE": [2.2, 3.9, 5.1], "range": [3.1, 2.5, 2.1], "range_without_RPBE": [2.9, 2.4, 2.0]}}}, "in_rev-vdW-DF2": {"apart": {"Al(CH3CH(CH2)CH3)(iPr-amd)*": "Al to 1 Al and 1 Cu; N to 1 Al", "Al(CH3CH(CH2)CH3)*": "Al to 5 Al and 1 Cu", "iPr-amd*": "C to 1 Al; N to 1 Al and 1 Cu; N to 1 Al"}, "along_the_path": {"before": {"eV_against_the_top_on_the_structures_mesh": -0.76, "parting_Al1–N20_Å": 1.97, "bonded": "Al to 1 Al and 1 Cu; N to 1 Al"}, "top": {"eV_against_the_top_on_the_structures_mesh": 0.0, "parting_Al1–N20_Å": 2.9, "bonded": "Al to 2 Al and 1 Cu; C to 1 Al; N to 1 Al (×2)"}, "after": {"eV_against_the_top_on_the_structures_mesh": -0.01, "parting_Al1–N20_Å": 3.43, "bonded": "Al to 1 Al and 1 Cu; C to 1 Al; N to 1 Al (×2)"}}, "at_the_top": {"bonds_to_the_slab_Å": {"Al1–Cu(s)": [2.28], "Al1–Al(s)": [2.79, 3.09], "C19–Al(s)": [2.45], "N20–Al(s)": [2.05], "N31–Al(s)": [1.99]}, "own_bonds_Å": {"Al1–C2": 1.98, "C2–C5": 1.54, "C5–C7": 1.53, "C5–C11": 1.53, "C15–C19": 1.5, "C19–N20": 1.35, "N20–C21": 1.47, "C21–C23": 1.53, "C21–C27": 1.52, "C19–N31": 1.33, "N31–C32": 1.46, "C32–C34": 1.53, "C32–C38": 1.53}, "bader_charge_e": -0.31, "bader_charges_e": {"Al1": 1.41, "C2": -0.68, "C5": 0.09, "C7": 0.03, "C11": 0.01, "C15": 0.01, "C19": 0.97, "N20": -1.34, "C21": 0.37, "C23": 0.01, "C27": 0.01, "N31": -1.36, "C32": 0.36, "C34": 0.01, "C38": 0.01}, "work_function_eV": {"clean": 4.58, "with_it": 3.6}, "d_band_centre_of_the_bonded_atoms_when_clean_eV": -3.3, "largest_move_of_a_slab_atom_Å": 0.57, "wavenumbers_cm-1": "51i 32 44 49 58 60 71 83 88 106 117 121 124 141 142 153 162 169 200 215 226 234 241 249 265 271 285 313 353 376 383 397 411 417 453 472 510 576 623 640 667 777 802 803 863 887 898 898 908 921 928 929 936 984 992 1006 1037 1057 1102 1114 1118 1137 1138 1148 1159 1183 1199 1282 1300 1305 1307 1314 1339 1340 1344 1346 1347 1359 1363 1366 1384 1397 1416 1420 1422 1422 1423 1424 1434 1436 1438 1439 1447 1448 1449 1452 1504 2826 2886 2896 2901 2908 2914 2923 2926 2929 2933 2945 2956 2958 2979 2981 2988 2995 2995 2997 3000 3002 3004 3007 3008 3010 3110", "structure_Å": "Al1 0.00 0.00 1.81; C2 -0.52 0.07 3.72; H3 0.39 0.05 4.34; H4 -1.08 -0.85 3.96; C5 -1.39 1.29 4.08; H6 -0.84 2.21 3.79; C7 -1.66 1.36 5.58; H8 -0.72 1.41 6.15; H9 -2.21 0.47 5.91; H10 -2.26 2.25 5.84; C11 -2.70 1.27 3.29; H12 -3.28 0.36 3.53; H13 -3.33 2.14 3.51; H14 -2.53 1.27 2.20; C15 0.33 -3.52 4.40; H16 1.19 -4.15 4.69; H17 0.37 -2.60 5.01; H18 -0.58 -4.06 4.64; C19 0.42 -3.19 2.94; N20 1.42 -2.46 2.40; C21 2.60 -2.15 3.22; H22 2.28 -2.13 4.28; C23 3.67 -3.24 3.08; H24 4.05 -3.27 2.05; H25 3.25 -4.24 3.31; H26 4.52 -3.05 3.75; C27 3.16 -0.77 2.91; H28 2.42 0.03 3.11; H29 4.04 -0.56 3.53; H30 3.46 -0.69 1.86; N31 -0.46 -3.55 2.00; C32 -1.76 -4.18 2.24; H33 -2.17 -4.30 1.22; C34 -1.70 -5.59 2.84; H35 -0.87 -6.16 2.40; H36 -1.58 -5.59 3.94; H37 -2.64 -6.11 2.62; C38 -2.72 -3.26 3.00; H39 -2.83 -2.29 2.48; H40 -3.72 -3.72 3.04; H41 -2.39 -3.07 4.03; Cu(s) 0.05 -0.51 -0.40; Al(s) 0.00 2.11 -0.01; Al(s) 0.62 -2.75 0.53"}}, "notes": ["Whatever has over nine atoms other than H is in a wider cell than the rest. Each energy is taken against its own cell's clean slab."], "run_times": ["a search for a fragment's poses with the learned potential PET-MAD (137 atoms): 1,442 s on 16 vCPUs (Intel Xeon).", "a search for a step's saddles with the learned potential PET-MAD, 2 runs (137 atoms): 2,312 to 2,951 s each on 16 vCPUs (AMD EPYC).", "rev-vdW-DF2 search for a saddle and its ends in our DFT code, with the learned potential PET-MAD choosing the steps, 3 runs (137 atoms): 825 to 5,037 s each on 16 vCPUs (AMD EPYC, Intel Xeon).", "rev-vdW-DF2 relaxation of a slab in our DFT code (96 atoms): 142 s on 16 vCPUs (Intel Xeon).", "rev-vdW-DF2 single point on a slab in our DFT code, with a search for lower electronic states, 3 runs (96 to 137 atoms): 40 to 606 s each on 16 vCPUs (Intel Xeon).", "r²SCAN+rVV10 single point on a slab in our DFT code, with a search for lower electronic states, 2 runs (96 to 137 atoms): 136 to 207 s each on 16 vCPUs (Intel Xeon).", "optB88-vdW single point on a slab in our DFT code, with a search for lower electronic states, 2 runs (96 to 137 atoms): 31 to 69 s each on 16 vCPUs (AMD EPYC).", "RPBE single point on a slab in our DFT code, with a search for lower electronic states, 2 runs (96 to 137 atoms): 27 to 108 s each on 16 vCPUs (AMD EPYC, Intel Xeon).", "searches for saddles and their ends with a learned potential, and not DFT (137 atoms): 18 s on one shared H100.", "rev-vdW-DF2 force constants of an adsorbate by finite differences in our DFT code, 7 runs (137 atoms): 804 to 3,017 s each on 16 vCPUs (AMD EPYC, Intel Xeon)."]}